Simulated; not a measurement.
{"material": "amorphous Si₆₂Na₂₀Li₁₈ oxide", "family": "silicate glasses and oxynitrides", "design": {"base": "Si", "second": "Li", "second_percent": 18, "third": "Na", "third_percent": 20, "fourth": null, "fourth_percent": 0, "nitrogen": 0}, "nominal_atomic_percent": {"Li": 7.41, "Na": 8.23, "O": 58.85, "Si": 25.51}, "method": "One cell of this glass, which learned potentials quenched from the melt and DFT then relaxed. One cell's values scatter about the glass's. Springs kept the hot anions from pairing. So fast a quench leaves more disorder than a real glass has, and the composition may really crystallise or unmix. VASP then calculated the cells in r²SCAN+rVV10 at one k-point, without spin. A learned potential proposes how the ions follow a strain or a field, and directions in which it slides are pinned. That can leave one cell's modulus a fifth too high. The moduli are Voigt's averages, an upper bound. Neighbours are counted within 1.32 times the cation's usual distance to its three nearest anions, and their means are over the cations. The mean bond length averages each kind of bond's median. The formation energy is from the elements' crystals and molecules, with no correction. The electrons' responses are plain r²SCAN's. The spectrum is of independent electrons on a finer mesh, with the empty bands raised by HSE06's shift. Tauc's line is fitted where α is 30,000 to 200,000 per cm, and no gap is given where it ends well below the cells' lowest transitions. The index is at 633 nm, from ε∞ in a finite field, with that spectrum's dispersion.", "check_against_measurements": {"summary": "Against measurements on dense films and bulk glasses of oxides and oxynitrides, this method's mean error, and its root-mean-square error in a change, were: density 1% low and 5% (45 cases); Young's modulus 18% low and 21% (29 cases); index 1% high and 3% (34 cases); dielectric constant κ 3% low and 37% (76 cases); Tauc gap 13% low and 23% (31 cases, and 1 with no value). Over amorphous materials of all sorts, they were 1% high and 2% for 50 bond lengths, and 1% high and 13% for 53 coordination numbers. No formation energy or thermal conductivity was compared.", "properties": {"density": {"bar": "met", "least_change_taken_as_resolved": "12%"}, "Young's modulus": {"bar": "missed, with an error in a change of 21% (23% among films), against a bar of 11% and 64% for predicting no change", "least_change_taken_as_resolved": "26%"}, "refractive index": {"bar": "missed, with an error in a change of 4.1% among films, against a bar of 3.5% and 19% for predicting no change", "least_change_taken_as_resolved": "7%"}, "dielectric constant κ": {"bar": "missed, with an error in a change of 37% (45% among films), against a bar of 15% and 90% for predicting no change", "least_change_taken_as_resolved": "45%"}, "Tauc gap": {"bar": "missed, with an error in a change of 23%, against a bar of 9% and 39% for predicting no change", "least_change_taken_as_resolved": "26%"}, "mean bond length": {"bar": "missed, with an error in a change of 2.7% among films, against a bar of 2% and 22% for predicting no change", "least_change_taken_as_resolved": "4%"}, "mean coordination number": {"bar": "missed, with an error in a change of 13% (15% among films), against a bar of 10% and 69% for predicting no change", "least_change_taken_as_resolved": "17%"}}}, "atoms_in_the_cell": {"Li": 7, "Na": 9, "O": 60, "Si": 26}, "density_g_per_cm3": 2.369, "youngs_modulus_gpa": 56.414, "mean_coordination": 4.262, "mean_bond_length_angstrom": 1.906, "formation_energy_ev_per_atom": -2.811, "static_dielectric_constant": 5.307, "refractive_index": 1.503, "tauc_gap_ev": 6.185, "bulk_modulus_gpa": 35.501, "shear_modulus_gpa": 22.837, "electronic_dielectric_constant": 2.231, "hse06_gap_between_levels_at_gamma_ev": 5.413, "failures": [], "structure_from_the_learned_potential": {"cubic_cell_side_angstrom": 11.166, "positions_angstrom": {"Li": [[9.311, 6.905, 10.329], [5.315, 2.938, 8.552], [1.112, 6.451, 9.878], [3.667, 6.965, 0.247], [5.435, 0.15, 9.997], [4.603, 10.749, 6.699], [0.941, 0.097, 9.436]], "Na": [[2.952, 9.95, 4.318], [3.554, 9.285, 8.647], [5.654, 2.783, 0.474], [6.27, 8.335, 10.831], [10.945, 3.166, 8.422], [2.939, 5.04, 7.842], [0.649, 6.302, 1.522], [2.99, 1.671, 9.858], [4.932, 1.929, 4.492]], "O": [[6.325, 8.6, 2.22], [2.113, 7.178, 4.504], [9.601, 11.057, 5.042], [8.232, 3.374, 5.748], [5.373, 11.109, 2.593], [4.283, 0.851, 0.316], [7.188, 1.104, 5.229], [8.879, 1.555, 0.97], [10.857, 7.186, 3.557], [0.59, 5.416, 8.325], [0.114, 6.989, 6.177], [2.305, 7.678, 1.299], [3.198, 1.29, 2.828], [7.848, 4.028, 0.901], [3.977, 5.622, 3.54], [5.819, 2.731, 6.789], [4.0, 3.647, 9.673], [6.339, 1.788, 9.659], [10.848, 7.68, 11.065], [3.362, 0.594, 5.738], [5.731, 10.196, 8.295], [1.769, 4.042, 11.12], [8.76, 2.869, 9.836], [6.676, 6.035, 2.329], [10.461, 3.66, 0.461], [5.139, 3.331, 2.638], [10.637, 9.724, 9.386], [1.873, 2.503, 6.857], [8.226, 7.48, 3.819], [10.17, 9.462, 6.901], [2.475, 0.223, 8.25], [5.737, 7.503, 4.524], [3.069, 10.137, 1.884], [9.414, 5.341, 7.006], [8.154, 1.595, 7.638], [2.192, 4.659, 5.4], [1.278, 2.379, 4.236], [1.394, 9.79, 11.045], [9.26, 5.99, 1.896], [0.71, 0.287, 6.31], [4.079, 5.039, 0.857], [3.98, 8.898, 10.845], [7.41, 9.864, 6.152], [6.16, 7.8, 7.149], [9.452, 5.147, 4.343], [9.989, 10.218, 0.635], [2.932, 6.074, 9.931], [4.05, 6.361, 6.095], [7.687, 10.369, 3.539], [7.657, 6.526, 11.027], [10.904, 3.603, 5.909], [7.369, 10.542, 0.896], [0.998, 2.011, 1.57], [10.003, 7.357, 8.467], [8.098, 9.028, 8.547], [4.119, 9.027, 6.066], [2.509, 3.869, 2.563], [0.649, 1.85, 10.104], [0.559, 9.291, 4.857], [8.521, 0.279, 9.908]], "Si": [[7.258, 2.255, 6.411], [2.212, 0.837, 6.795], [1.996, 2.364, 2.783], [8.983, 3.039, 0.281], [10.862, 10.361, 5.767], [5.008, 7.73, 5.974], [1.293, 3.296, 5.559], [7.985, 10.879, 5.035], [2.719, 9.067, 0.676], [9.697, 8.947, 8.323], [7.797, 5.662, 1.165], [9.415, 6.461, 3.429], [8.754, 0.055, 0.329], [3.229, 4.666, 10.622], [3.091, 5.916, 4.838], [9.469, 4.35, 5.73], [10.692, 6.23, 7.501], [0.611, 7.664, 4.809], [6.8, 9.273, 7.561], [11.021, 9.247, 10.941], [3.98, 0.314, 1.761], [0.7, 2.826, 0.182], [4.058, 4.428, 2.407], [7.847, 1.619, 9.231], [6.666, 10.193, 2.326], [6.688, 7.381, 3.256]]}}, "structure_relaxed_by_dft": {"cubic_cell_side_angstrom": 11.09, "positions_angstrom": {"Li": [[9.245, 6.819, 10.273], [5.276, 2.949, 8.48], [1.079, 6.404, 9.784], [3.76, 6.94, 0.238], [5.314, 0.119, 9.927], [4.545, 10.677, 6.751], [0.973, 0.076, 9.385]], "Na": [[2.976, 9.839, 4.318], [3.523, 9.125, 8.597], [5.591, 2.779, 0.426], [6.296, 8.385, 10.66], [10.816, 3.099, 8.335], [2.911, 4.934, 7.767], [0.697, 6.205, 1.506], [2.958, 1.692, 9.802], [4.887, 1.918, 4.462]], "O": [[6.264, 8.535, 2.202], [2.133, 7.159, 4.456], [9.545, 11.032, 5.023], [8.123, 3.368, 5.65], [5.353, 11.061, 2.599], [4.215, 0.866, 0.331], [7.095, 1.086, 5.16], [8.818, 1.556, 0.962], [10.789, 7.171, 3.493], [0.588, 5.31, 8.228], [0.132, 6.944, 6.113], [2.356, 7.585, 1.307], [3.155, 1.293, 2.841], [7.742, 4.007, 0.876], [3.985, 5.57, 3.528], [5.721, 2.731, 6.701], [3.958, 3.638, 9.588], [6.269, 1.75, 9.579], [10.795, 7.602, 11.018], [3.36, 0.585, 5.683], [5.713, 10.093, 8.287], [1.74, 4.068, 11.037], [8.68, 2.862, 9.742], [6.583, 5.978, 2.33], [10.367, 3.681, 0.441], [5.115, 3.277, 2.598], [10.616, 9.656, 9.341], [1.893, 2.504, 6.829], [8.148, 7.4, 3.829], [10.113, 9.393, 6.854], [2.537, 0.211, 8.213], [5.649, 7.496, 4.512], [3.066, 10.052, 1.936], [9.309, 5.342, 6.913], [8.073, 1.588, 7.546], [2.127, 4.644, 5.345], [1.216, 2.368, 4.208], [1.418, 9.72, 11.015], [9.163, 5.974, 1.844], [0.714, 0.308, 6.326], [4.069, 5.014, 0.838], [4.013, 8.881, 10.801], [7.378, 9.786, 6.122], [6.15, 7.705, 7.126], [9.459, 5.084, 4.259], [9.927, 10.142, 0.656], [2.929, 6.088, 9.831], [4.024, 6.271, 6.086], [7.672, 10.269, 3.503], [7.539, 6.502, 10.925], [10.791, 3.538, 5.917], [7.309, 10.467, 0.867], [0.967, 2.018, 1.545], [10.006, 7.293, 8.43], [8.073, 8.932, 8.522], [4.049, 8.934, 6.145], [2.483, 3.863, 2.542], [0.634, 1.855, 10.012], [0.578, 9.263, 4.814], [8.491, 0.273, 9.814]], "Si": [[7.163, 2.248, 6.328], [2.233, 0.838, 6.766], [1.954, 2.361, 2.768], [8.893, 3.039, 0.265], [10.802, 10.319, 5.738], [4.962, 7.653, 5.99], [1.255, 3.271, 5.541], [7.933, 10.806, 4.997], [2.743, 8.996, 0.711], [9.67, 8.877, 8.283], [7.687, 5.639, 1.143], [9.353, 6.421, 3.38], [8.7, 0.055, 0.318], [3.204, 4.677, 10.53], [3.074, 5.872, 4.807], [9.381, 4.317, 5.662], [10.626, 6.166, 7.421], [0.623, 7.635, 4.749], [6.778, 9.184, 7.529], [10.974, 9.171, 10.904], [3.949, 0.324, 1.785], [0.677, 2.843, 0.16], [4.047, 4.393, 2.383], [7.778, 1.597, 9.143], [6.625, 10.12, 2.308], [6.609, 7.326, 3.255]]}}, "run_times": ["melt and quench on the learned potential PET-MAD-S 1.6 (with VASP's single points, to correct its pressure), 6 runs (102 atoms): 4,443 to 6,888 s each on 4 vCPUs (AMD EPYC).", "r²SCAN+rVV10 relaxation in VASP, 6 runs (102 atoms): 396 to 1,273 s each on 16 vCPUs (AMD EPYC, Intel Xeon).", "r²SCAN response to a field in VASP, 4 runs (102 atoms): 860 to 1,852 s each on 16 vCPUs (AMD EPYC, Intel Xeon).", "r²SCAN+rVV10 force constants in VASP, 4 runs (102 atoms): 763 to 1,349 s each on 16 vCPUs (AMD EPYC).", "r²SCAN+rVV10 elastic constants in VASP, 6 runs (102 atoms): 1,252 to 2,685 s each on 16 vCPUs (AMD EPYC, Intel Xeon).", "HSE06 levels in VASP, 4 runs (102 atoms): 84 to 167 s each on 16 vCPUs (AMD EPYC).", "r²SCAN optical spectrum in VASP, 4 runs (102 atoms): 523 to 666 s each on 16 vCPUs (AMD EPYC).", "r²SCAN response to a field in VASP (again, by damped steps, as the Born charges had missed their sum rule) (102 atoms): 1,998 s on 16 vCPUs (AMD EPYC)."]}